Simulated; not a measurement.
{"formula": "CuBSeS", "space_group": "Cc", "property": "point defect", "of": {"defect": "F on Se's site"}, "method": {"name": "HSE06 supercell at one k-point, with the atoms held where r²SCAN left them after a search in PBEsol, and corrected for its size", "program": "VASP 6.6.1, with our DFT code for the band gap and the permittivities, and pydefect 0.10.1 for the correction"}, "notes": ["Charges from +1 to −1 were calculated, in a supercell of 64 atoms whose images lie 10.3 Å apart. There, at one mean-value k-point, away from Γ, VASP relaxed twelve defect structures with PBEsol, and then, with r²SCAN, the best at each charge that the defect held. A relaxation stops, often at its first step in the second functional, once it is predicted to gain under 4 meV more in the first or 8 meV in the second, and that gain is counted. One that runs out of steps may have up to 50 meV left. The size correction (after Kumagai and Oba) uses a static permittivity of 9.3 to 9.8 by axis.", "Only the nearest neighbours are listed, so longer bonds may be left out.", "The remaining notes are on the crystal's structure and ground state.", "r²SCAN puts Cu's and Ag's filled d levels too high, so such a compound's gap is typically 0.6 to 1.1 eV too narrow, and can close."], "structure": {"cell": {"a": 7.272, "b": 7.272, "c": 5.846, "beta": 127.08}, "sites": [["Cu", "4a", 0, 0.137, 0], ["B", "4a", 0.0228, 0.385, 0.5011], ["Se", "4a", 0.165, 0.1479, 0.7502], ["S", "4a", 0.1161, 0.4019, 0.2516]], "relaxed_in": "r²SCAN", "starting_structure": "a calculated one from the Open Quantum Materials Database"}, "values": {"host_band_gap_eV": 2.37, "stable_charges": [1, 0, -1], "transition_levels": [{"charges": "+1/0", "above_valence_band_eV": 1.36, "below_conduction_band_eV": 1.02}, {"charges": "0/-1", "above_valence_band_eV": 1.67, "below_conduction_band_eV": 0.7}]}, "ground_state": {"method": "r²SCAN", "program": "our DFT code", "energy_above_hull_meV_per_atom": 35, "magnetic_order": "none"}, "notes_on_the_results": {"notes": ["VASP then ran HSE06 on three of the defect's structures and on the perfect cell, with the atoms held. Those are the states that were stable in r²SCAN or might become so, and the hybrid hasn't tested any other charge. The valence-band top is the perfect cell's highest level, moved by r²SCAN's step from its k-point to the true top, and the gap of 2.4 eV is HSE06's by our DFT code.", "As the Fermi level rises through the gap, the defect's charge goes from +1 to 0, then −1. (+1/0) lies 1.36 eV above the valence-band top and 1.02 eV below the conduction-band bottom. (0/−1) lies 1.67 eV above the valence-band top and 0.70 eV below the conduction-band bottom.", "Counting from the valence-band top, the study from r²SCAN's energies, in the same gap, has (+1/0) at 1.35 eV; (0/−1) at 1.58 eV.", "At a charge of +1, it has 1 B at 1.38 Å, where Se had 2 B at 2.09 Å and 2 Cu at 2.39 Å (of which 2 Cu are now 2.90 to 3.03 Å away and 1 B is now 3.06 Å away), and lies 0.7 Å off the site. At a charge of 0, with one unpaired electron and 66% of the atoms' spin on one B, it has 1 B at 1.38 Å, where Se had 2 B at 2.09 Å and 2 Cu at 2.39 Å (of which 2 Cu are now 2.82 to 2.98 Å away and 1 B is now 2.86 Å away), and lies 0.7 Å off the site. At a charge of −1, it has 1 B at 1.37 Å and 1 Cu at 2.53 Å, where Se had 2 B at 2.09 Å and 2 Cu at 2.39 Å (of which 1 Cu is now 2.62 Å away and 1 B is now 2.84 Å away), and lies 0.9 Å off the site, and one Cu atom has moved 1.4 Å off its site."], "on_the_method": {"known_error": "Twenty donors' levels were 0.13 eV from measured ones on average, but the eight deeper than 0.1 eV were 0.3 off and the worst 1.2."}}, "run_times": {"this_property": ["Our DFT code, r²SCAN single point (8 atoms, 75 k-points): 12 s on 4 vCPUs (AMD EPYC).", "Our DFT code, HSE06 single point with band energies (8 atoms, 75 k-points, bands at 2 k-points): 49 s on 16 vCPUs (AMD EPYC).", "Our DFT code, r²SCAN single point with band energies (8 atoms, 150 k-points, bands at 4 k-points): 15 s on 4 vCPUs (AMD EPYC).", "Our DFT code, r²SCAN DFPT Γ-point phonons, permittivity and Born charges with their ground state (8 atoms, 120 k-points, further k-points of its own for the field's response): 44 s on 16 vCPUs (AMD EPYC).", "pydefect, finite-size charge corrections, 13 runs: 2 to 3 s each on 4 vCPUs, summing to 27 s.", "Its runs, timed or not, include those on the perfect crystal, and the semilocal search for the defect's structures."]}}